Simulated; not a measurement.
{"formula": "HfPd3", "space_group": "P6_3/mmc", "property": "relaxed structure and ground state", "method": {"name": "r²SCAN-L", "program": "VASP 6.6.1", "in_general": "The crystal is relaxed with density functional theory in VASP, a plane-wave PAW code, using r²SCAN-L, a meta-GGA functional that takes the density's Laplacian in place of the orbitals' kinetic energy, with spin. DFT starts from a learned potential's guess (PET-MAD or PET-OMat) where that lies near the starting structure, and from the starting structure too where the guess goes far. A few collinear magnetic orders are tried wherever a moment survives, and the relaxation keeps the starting symmetry unless such an order lowers it. All this is at 0 K, for perfectly ordered crystals, without zero-point energy, spin–orbit coupling, a Hubbard U or long-range dispersion forces. VASP gives the energies, forces and stresses, and our own optimiser moves the atoms and the cell, with the stress corrected for the finite cutoff. With moments it converges badly in VASP at these settings. In our tests on 16 small magnets a tenth of its runs failed, and only four crystals had a result after four or more hours on 16 CPUs. Four elements that it doesn't take here converged in it to energies that seem too low by over 0.1 eV per atom, and a compound could do the same.", "caveats": ["In our tests this functional took one or more elements, which it isn't run on, to energies that seem too low by over 0.1 eV per atom. A compound could do the same."]}, "structure": {"cell": {"a": 5.656, "c": 9.278}, "sites": [["Hf", "2a", 0, 0, 0], ["Hf", "2c", "1/3", "2/3", 0.25], ["Pd", "6g", 0.5, 0, 0], ["Pd", "6h", 0.8312, 0.6624, 0.25]], "relaxed_in": "r²SCAN-L", "starting_structure": "a measured one from the Crystallography Open Database", "before_relaxation": {"space_group": "P6_3/mmc", "cell": {"a": 5.595, "c": 9.192}, "sites": [["Hf", "2a", 0, 0, 0], ["Hf", "2c", "1/3", "2/3", 0.25], ["Pd", "6g", 0.5, 0, 0], ["Pd", "6h", 0.833, 0.666, 0.25]]}}, "values": {"volume_Å3_per_atom": 16.07, "density_g_per_cm3": 12.86, "formation_energy_eV_per_atom": -0.825, "band_gap_eV": 0.0, "magnetic_order": "none"}, "measured": ["Measured at an unlisted temperature: a = 5.595 Å and c = 9.192 Å (Transactions of the Metallurgical Society of AIME 215, 976, 1959; COD 1523506). The relaxed volume is 3.1% larger. In the measured cell, the relaxed fractional coordinates put every atom within 0.02 Å of its measured place."], "notes_on_the_results": {"notes": ["Relaxed HfPd₃: space group P6_3/mmc, 16 atoms in the primitive cell, 16.07 Å³ per atom, 12.86 g/cm³", "Neighbours: Hf1 has 12 Pd (6 at 2.83 and 6 at 2.85 Å) [cuboctahedron]. Hf2 has 12 Pd (6 at 2.83 and 6 at 2.84 Å) [anticuboctahedron]. Pd1 has 8 Pd at 2.83 Å and 4 Hf (2 at 2.83 and 2 at 2.84 Å) [cuboctahedron]. Pd2 has 8 Pd (2 at 2.79, 4 at 2.83 and 2 at 2.86 Å) and 4 Hf (2 at 2.83 and 2 at 2.85 Å) [anticuboctahedron].", "Formation energy: −0.825 eV per atom, from hcp Hf (space group P6_3/mmc) and fcc Pd (space group Fm-3m, ferromagnetic in r²SCAN-L, unlike the real metal).", "Magnetism: no moments. No lower state came from starting with parallel spins.", "Band gap (r²SCAN-L): none, so it is a metal. Its electrons could fill whole bands, but these overlap the next by at least 1.02 eV. The density of states at the Fermi level, averaged over about 0.1 eV, is 0.17 per eV per atom."]}, "run_times": {"this_calculation": ["VASP, r²SCAN-L single point, 2 runs (16 atoms, light settings): 7.6 min (32 k-points, spin-polarised) and 12 min (144 k-points) on 4 vCPUs.", "VASP, r²SCAN-L single point, 2 runs (16 atoms): 8.1 min (245 k-points) and 8.8 min (144 k-points, spin-polarised, light settings) on 16 vCPUs (AMD EPYC).", "The learned potential PET-OMat, finite-difference Hessian to precondition DFT's relaxation (16 atoms): 8 s on 4 vCPUs (AMD EPYC).", "VASP, r²SCAN-L relaxation (16 atoms, 108 k-points, 3 steps): 12 min on 16 vCPUs (AMD EPYC).", "VASP, r²SCAN-L single point with band energies (16 atoms, 245 k-points, bands at 64 k-points): 8.6 min on 16 vCPUs (Intel Xeon).", "Together these used 11 vCPU-hours."]}}